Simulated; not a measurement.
{"formula": "Ce6Mg23As", "space_group": "Fm-3m", "property": "Bader charges", "method": {"name": "r²SCAN, with Bader's analysis of the density", "program": "our DFT code", "known_error": "In our tests on over 100 crystals, our DFT code's and VASP's mean charges of an element differed by 0.01 e in the median, and by about 0.3 e at most, in perchlorates, where our DFT code's match a calculation with all the electrons."}, "notes": ["Sites are numbered by element in the order of the structure's list, and are given only where an element's atoms differ by 0.05 e or more.", "A Bader charge is not an oxidation state: in a salt it's usually smaller, and in an alloy it also counts how the atoms share the space.", "Our own script averages the atoms' charges, and gives any maximum of the density on a bond between two like atoms of a non-metal or metalloid to those atoms.", "Electrons between the atoms, as in an electride, count as an atom's unless the density has a maximum there.", "The remaining notes are on the crystal's structure and ground state.", "r²SCAN leaves the 4f electron of trivalent Ce at the Fermi level, which can make an insulator a metal. A partly filled 4f shell has several states in r²SCAN, and a calculation can end in one that is up to 0.1 eV per atom above the lowest.", "r²SCAN can give a metal moments that are too large, or that the real one lacks, and can choose the wrong order."], "caution": "The crystal's structure or ground state is in some doubt; see the notes after the results.", "structure": {"cell": {"a": 14.567}, "sites": [["Ce", "24e", 0.295, 0, 0], ["Mg", "4a", 0, 0, 0], ["Mg", "24d", 0, 0.25, 0.25], ["Mg", "32f", 0.1221, 0.1221, 0.1221], ["Mg", "32f", 0.3281, 0.3281, 0.3281], ["As", "4b", 0.5, 0.5, 0.5]], "relaxed_in": "r²SCAN", "starting_structure": "a measured one from the Crystallography Open Database"}, "values": {"mean_charges_e": {"Ce": 1.1, "Mg": -0.21, "As": -1.81}, "charges_of_unlike_sites_e": {"Mg1": 0.35, "Mg2": -0.01, "Mg3": 0.16, "Mg4": -0.79}, "mean_basin_volumes_Å3": {"Ce": 28.4, "Mg": 24.7, "As": 33.2}}, "ground_state": {"method": "r²SCAN", "program": "our DFT code", "energy_above_hull_meV_per_atom": 0, "magnetic_order": "ferromagnetic", "kind_of_order_is_decided_in_this_method": false}, "notes_on_the_results": {"notes": ["The remaining notes are on the crystal's structure and ground state.", "The magnetic order is undecided, since the lowest states are too close to rank with confidence."]}, "run_times": {"this_property": ["Our DFT code, r²SCAN single point with Bader charges (30 atoms, 128 k-points, spin-polarised): 75 s on 16 vCPUs (AMD EPYC)."]}}